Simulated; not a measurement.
{"film": "amorphous In–Ga oxide (In:Ga = 1:2)", "defect": "one added H", "method": "Plane-wave PAW DFT in VASP 6.6.1, with the potentials In_d, Ga_d_GW, Zn, O and H, at 450 eV, in a periodic amorphous cell of about 72 metal atoms, made self-consistent at the one k-point (¼, ¼, ¼). Each run begins with a rough one in PBEsol, which in a charged cell gives a BRMIX warning, as it starts from neutral atoms. Every run is a single point at a structure that r²SCAN relaxed in our DFT code, in a cell that a learned potential had quenched. A defect's structure is a minimum from a search about one site. It needn't be the lowest there, nor its charge the stable one. The cell has one defect for about 100 O, and a uniform background cancels any charge. Its O are matched to the perfect film's by the least movement, which also names any vacant site, and a distance from the defect is from the nearest of that site and its H. r²SCAN and LAK are meta-GGAs, and HSE06 is a screened hybrid. A shift is a core electron's binding energy, as XPS sees it, less its element's mean in the perfect cell. An initial-state shift has no hole, and is that of the depth of r²SCAN's 1s level, for the metals too. A shift with the hole comes from the cost in total energy of taking an electron from one atom's O 1s, In 3d, Ga 2p or Zn 2p shell and out of the cell, while the valence electrons relax, without spin, and the atoms and the other core electrons are held. That cost less the 1s level's depth is set against its mean over eight O, or two atoms of that metal, drawn at random from the perfect cell, and the difference is added to the initial-state shift. A defect's cell is aligned with the perfect one on the levels of the half of the atoms that lie furthest from the defect. The atoms described are any hydroxyl's O, the nearest metal to any H on metal and, where electrons are trapped, the nearby metal or pair of metals whose spheres gain most s electrons in r²SCAN. Beside an H, those must also match the metals that hold the electrons in our DFT code. If that leaves no O or no metal, the most changed one is added, which is that within 4 Å whose 1s level the defect moves most, up or down. In, Ga and Zn count as bonded to O within 2.65, 2.35 and 2.5 Å, and to H within 2.45, 2.2 and 2.25, and H to O within 1.3.", "film's_making": "The film is modelled by 8 cubic, periodic and stoichiometric cells of 180 atoms, with no surface and no hydrogen of their own. A learned potential cooled each from a melt, at 10 K/ps from 1,900 to 700 K, at no pressure. r²SCAN relaxed the cells to zero pressure, though a cube keeps a shear stress of about 1 GPa, and aged them: it put a vacancy (neutral, and +2) or a proton at each O, or a hydride beside each metal atom, relaxed, undid that and relaxed again, and kept any form that was over 0.04 eV lower with no O–O or metal–metal bond. A wider search can still find lower ones. A sputtered or ALD film isn't made so, and its structure may differ.", "known_errors": "An initial-state shift can have the wrong sign beside a defect: in our first 450 or so defects, r²SCAN's hole added 0.4 to 1.0 eV at a hydroxyl, and took 0.3 to 1.0 eV from a metal with trapped electrons, 0.2 ± 0.1 from a hydride's metal and 0.1 ± 0.2 from an O beside a vacancy. Beside a charged defect that was alone, with no free carriers, the shifts would be roughly 0.2 eV higher for each positive charge and lower for each negative one, which can be 100% of them, and that isn't added. The few drawn atoms leave the zero of the shifts with a hole unsure by about 0.04 eV, or 8% of a shift of 0.5 eV. In five defects' cells, a cutoff of 600 eV or four k-points moved r²SCAN's shifts by at most 0.01 eV, or 2% of their mean size. Between gases, such shifts were within about 5% of those of PySCF with all electrons, though each metal had only two or three gases. No larger cell was tried, and no second code has repeated a film.", "lab_check": "Against hydroxyls' measured O 1s shifts in eight crystalline hydroxides and oxyhydroxides, r²SCAN's were 14% (0.16 eV) off on average, mostly too small, which passes our bar of 25%. LAK's and HSE06's were 12% off. In amorphous InGaZnO₄, ZnGa₂O₄ and ZnAl₂O₄, seven separations of O 1s from a metal's line, less the same in that metal's own oxide, were 92% (0.23 eV) off in r²SCAN, which misses that bar, though the sources themselves scatter by 0.1 to 0.3 eV. The shifts of metal–metal bonds in GaSe and InSe had the right sign and were 33% too small, but are too few for a test. No shift at a vacancy or a hydride was checked.", "series": "XPS shifts: added H atoms in amorphous In–Ga oxide (In:Ga = 1:2)", "cell": {"name": "cell 1, site 152", "atoms_with_no_defect": "In24 Ga48 O108", "side_Å": 13.02, "film's_density_g/cm³": 5.82}, "charge": "+1", "hydrogen_is": "a hydroxyl", "atoms_within_4_Å_of_the_defect_or_described_below,_by_their_numbers_in_this_cell,_xyz_in_Å": "H 180: 0.00 0.00 0.00; O 136: 0.02 0.90 -0.41; O 149: 0.30 -1.77 0.03; Ga 26: 1.29 -1.12 -1.50; In 2: 0.00 2.02 1.48; O 107: -2.43 -0.50 -0.42; In 13: -1.42 0.58 -2.00; O 119: 2.58 -0.07 -0.54; O 152: -1.80 0.87 1.76; Ga 38: -1.52 -2.24 0.01; O 95: -0.33 -1.24 -2.45; Ga 37: 2.03 1.76 -0.96; O 89: 1.93 2.29 0.91; O 179: 1.73 0.73 -2.66; Ga 27: -3.21 0.91 0.59; Ga 60: 3.28 -0.92 0.87; O 169: 0.98 3.22 -1.58; O 77: -2.32 -2.37 1.78; O 85: 0.58 -2.43 2.85; In 19: 1.20 -3.54 1.09; O 110: -3.16 2.13 -0.86; O 94: -1.20 3.60 1.07; O 142: 2.92 -2.64 0.38", "about_this_form": ["The perfect film here is a lower form of the cell, to which the search for this defect led, though the drawn atoms are the first form's."], "atoms": [{"line": "O 1s of atom 136", "is": "a hydroxyl's O", "neighbours_(and_how_many_O_each_metal_has)": "In at 2.16 Å (6 O), In at 2.20 Å (5 O), Ga at 2.26 Å (6 O); H at 0.989 Å", "from_the_defect_Å": 0.99, "in_the_perfect_film": "Ga at 1.94 Å (5 O), In at 2.10 Å (6 O), Ga at 2.13 Å (6 O), In at 2.14 Å (5 O)", "moved_from_there_Å": 0.2, "initial-state_shift_in_r²SCAN_eV": 0.68, "of_which_the_change_from_the_perfect_film_eV": 1.03, "shift_with_the_hole_eV": {"r²SCAN": 1.2, "LAK": 1.29, "HSE06": 1.2}}, {"line": "Ga 2p of atom 26", "is": "the most changed metal within 4 Å", "neighbours": "O at 1.89, 1.93, 1.94, 1.97 and 2.22 Å; nearest metal In at 2.99 Å", "from_the_defect_Å": 2.28, "in_the_perfect_film": "O at 1.86, 1.86, 1.90, 1.94 and 2.32 Å; nearest metal Ga at 2.79 Å", "moved_from_there_Å": 0.64, "initial-state_shift_in_r²SCAN_eV": 0.44, "of_which_the_change_from_the_perfect_film_eV": 0.58, "shift_with_the_hole_eV": {"r²SCAN": 0.36, "LAK": 0.41, "HSE06": 0.36}}], "other_atoms_within_4_Å": {"columns": "the atom (and its neighbours), its distance from the defect in Å, its initial-state shift in r²SCAN, and the change in that from the perfect film, in eV", "rows": ["O 149 (InGa2) 1.80 -0.17 0.22", "In 2 (5 O) 2.51 0.10 0.23", "O 107 (In2Ga2) 2.51 -0.04 0.00", "In 13 (6 O) 2.52 0.07 0.18", "O 119 (Ga3) 2.64 0.36 0.13", "O 152 (InGa2) 2.66 -0.04 -0.02", "Ga 38 (5 O, was 4 O) 2.71 0.20 0.10", "O 95 (In2Ga) 2.77 -0.40 0.17", "Ga 37 (6 O) 2.85 -0.30 0.28", "O 89 (In2Ga) 3.13 -0.44 0.23", "O 179 (InGa3) 3.25 -0.06 0.29", "Ga 27 (4 O) 3.39 0.32 -0.03", "Ga 60 (4 O) 3.51 0.17 0.10", "O 169 (Ga3) 3.71 -0.40 0.14", "O 77 (InGa2) 3.76 0.36 -0.02", "O 85 (In2Ga) 3.79 0.30 0.14", "In 19 (6 O) 3.89 -0.32 0.20", "O 110 (In3Ga) 3.90 0.25 -0.14", "O 94 (In2Ga) 3.94 -0.31 0.16", "O 142 (In2Ga) 3.95 -0.44 0.20"]}, "initial-state_shifts_in_r²SCAN_of_the_cell's_107_O_other_than_a_hydroxyl's": {"mean_change_from_the_perfect_film_of_the_13_within_4_Å_eV": 0.12, "greatest_eV": {"here": 1.04, "at_the_same_sites_in_the_perfect_film": 1.03}, "number_over_+0.8_eV": {"here": 2, "at_the_same_sites_in_the_perfect_film": 2}}, "rough_addition_to_the_shifts_beside_the_defect_if_it_were_alone,_with_no_background_or_free_carriers,_as_a_point_charge_in_the_film's_calculated_static_permittivity_eV": 0.2, "mean_seconds_for_one_hole_on_16_vCPUs,_with_the_last_two_starting_from_r²SCAN's_orbitals": {"the start in PBEsol": 286, "r²SCAN": 506, "LAK": 682, "HSE06": 3316}, "run_times": ["r²SCAN ground state, with core levels and field gradients, in VASP, 2 runs (180 to 181 atoms): 669 to 1,146 s each on 16 vCPUs (AMD EPYC, Intel Xeon).", "single points with a core hole in r²SCAN, then LAK, then HSE06, in VASP, 2 runs (181 atoms): 4,074 to 5,513 s each on 16 vCPUs (AMD EPYC, Intel Xeon).", "LAK ground state, with core levels and field gradients, in VASP (181 atoms): 861 s on 16 vCPUs (Intel Xeon).", "HSE06 ground state, with core levels and field gradients, in VASP (181 atoms): 2,778 s on 16 vCPUs (Intel Xeon)."]}